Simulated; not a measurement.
{"formula": "AgPd4Se8", "space_group": "F-43m", "property": "orbital make-up of the electronic states", "method": {"name": "r²SCAN, with Löwdin's projections of the states", "program": "our DFT code", "known_error": "In our tests on 61 crystals, our DFT code and VASP agreed within 0.05 eV on a centre and 1 point on a share nine times in ten, but another choice of orbitals often changes a share by 10 to 60% of itself, and typically moves a centre by 0.1 eV, or by 0.3 for an early metal's d and 0.7 for a metal's p."}, "notes": ["Our DFT code projects the states on free atoms' orbitals, made orthogonal by Löwdin's method, and our own script averages over energy, so counts and shares are approximate.", "A shell's centre is the mean energy of the middle 80% of its filled states, over all its element's atoms, and its marks are the means around their 10% and 90% points. Its count includes its share of the bonds, so a formally empty shell has one too.", "Energies are from the Fermi level, and states are counted down to −12 eV, or −17 for Se 4p. A shell may have gaps between its marks, so its centre is a mean and needn't be a level. Weight in a distant band can pull a mark far out, and the centre too.", "Densities of states are of both spins, and are converged to about 5%, except beside narrow peaks and in dips. Those at the Fermi level are averaged over about 0.1 eV, so beside a steep edge they take in its tail.", "The rest of the states lies in shells that aren't named, such as most elements' outer s, or in no orbital, as between the atoms. Most metals' empty p shells aren't projected on, so their neighbours' counts and shares take in part of that weight.", "These states are calculated without spin–orbit coupling, which would split Se 4p."], "structure": {"cell": {"a": 10.616}, "sites": [["Ag", "4a", 0, 0, 0], ["Pd", "16e", 0.3776, 0.3776, 0.3776], ["Se", "16e", 0.1394, 0.1394, 0.1394], ["Se", "16e", 0.6139, 0.6139, 0.6139]], "relaxed_in": "r²SCAN", "starting_structure": "a calculated one from the Alexandria database"}, "values": {"filled_shells": {"Ag 4d": {"electrons_per_atom": 9.7, "centre_eV": -4.52, "lower_mark_eV": -5.7, "upper_mark_eV": -2.8}, "Pd 4d": {"electrons_per_atom": 8.7, "centre_eV": -4.24, "lower_mark_eV": -5.8, "upper_mark_eV": -2.4}, "Se 4p": {"electrons_per_atom": 4.4, "centre_eV": -3.57, "lower_mark_eV": -6.0, "upper_mark_eV": -1.1}}, "states_at_the_fermi_level_per_eV_per_atom": 0.45, "mean_states_per_eV_per_atom_in_ranges_from_the_fermi_level": {"−1.5 to 0 eV": 0.33, "−0.3 to 0 eV": 0.22, "0 to 0.3 eV": 0.67, "0 to 1.5 eV": 0.77}, "shares_at_the_fermi_level_percent": {"Se 4p": 62, "Pd 4d": 29, "Ag 4d": 1, "the rest": 8}, "states_at_the_fermi_level_per_eV_per_atom_of_its_element": {"Ag 4d": 0.055, "Pd 4d": 0.43, "Se 4p": 0.45}}, "ground_state": {"method": "r²SCAN", "program": "our DFT code", "energy_above_hull_meV_per_atom": 36, "magnetic_order": "none"}, "notes_on_the_results": {"notes": ["Within 1.5 eV of the Fermi level the density of states, per eV and atom and averaged over about 0.1 eV, is highest (1.13) at +0.80 eV. It stays above half of that from +0.08 to +1.33 eV. Within 1.5 eV of the Fermi level it is lowest (0.027) at the upper end of that range."]}, "run_times": {"this_property": ["Our DFT code, r²SCAN single point with density of states (13 atoms, 6×6×6 k-mesh, 11×11×11 k-mesh for the density of states): 37 s on 16 vCPUs (AMD EPYC)."]}}